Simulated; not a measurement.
{"formula": "BaMg2V2O8", "space_group": "R-3", "property": "relaxed structure and formation energy", "method": {"name": "r²SCAN", "program": "dft", "known_error": "On oxides and halides in our tests, it missed measured formation enthalpies by 0.07 eV per atom and volumes by 1% on average. Its competing phases and elements may have used any of our builds. Put on one zero, their energies agreed within 0.13 meV per atom in nine of ten, but about one magnetic run in fifty ended in another state."}, "notes": ["A learned potential took the relaxation's first steps, and DFT finished it. No distortion of lower symmetry was looked for, except any that an order of spins or orbitals brings, so the crystal may be unstable against one.", "The hull is built from a list of measured and predicted phases of these elements, in the same method. Most of those were relaxed by a learned potential and then loosely by DFT, which in a few left the potential's cell as it was.", "In our tests the cohesive energies of 22 transition metals missed by 0.4 eV per atom on average, and a compound carries its elements' errors in proportion.", "A label such as O1 counts that element's sites, in the structure's order.", "The formation energy is relative to bcc Ba, hcp Mg, bcc V and O₂ molecules.", "In our tests on thirteen oxides of pentavalent V, the gap in r²SCAN was from 13% narrower than the measured one to 30% wider, and more often wider."], "values": {"formation_energy_eV_per_atom": -2.957, "energy_above_hull_meV_per_atom": 6, "cohesive_energy_eV_per_atom": 5.84, "band_gap_eV": 4.07, "gap_is_direct": false, "least_direct_gap_eV": 4.15, "density_g_per_cm3": 4.15, "volume_Å3_per_atom": 12.8, "magnetic_order": "none", "dimensions_of_bonding": 3, "is_polar": false, "nearest_neighbours_Å": {"V–O": 1.66, "Mg–O": 2.07, "Ba–O": 2.95}, "neighbours": {"Ba": "12 O (6 at 2.95 and 6 at 3.04 Å) [BaO₁₂ cuboctahedron]", "Mg": "6 O (3 at 2.07 and 3 at 2.10 Å) [MgO₆ octahedron, angles 86 to 96°]", "V": "4 O (1 at 1.66 and 3 at 1.73 Å) [VO₄ tetrahedron]", "O1": "1 V at 1.66 Å and 3 Ba at 2.95 Å", "O2": "1 V at 1.73 Å, 2 Mg at 2.07 and 2.10 Å and 1 Ba at 3.04 Å"}, "shortest_distances_of_other_pairs_Å": {"Mg–Mg": 2.94, "Mg–V": 3.33, "V–V": 3.39, "Ba–V": 3.57, "Ba–Mg": 3.84}, "lowest_mixture_of_other_formulas": [{"formula": "Mg3V2O8", "space_group": "Cmce", "share_of_atoms": 0.667, "formation_energy_eV_per_atom": -2.839, "structure_is_from": "the Materials Project"}, {"formula": "Ba3V2O8", "space_group": "R-3m", "share_of_atoms": 0.333, "formation_energy_eV_per_atom": -3.145, "structure_is_from": "the Materials Project"}], "energy_above_that_mixture_meV_per_atom": -16}, "measured": ["Measured on BaMg2V2O8 (I41/acd): volume 12.55 Å³/atom (diffraction)."], "structure": {"cell": {"a": 5.075, "c": 22.386}, "sites": [["Ba", "3a", 0, 0, 0], ["Mg", "6c", 0, 0, 0.1715], ["V", "6c", 0, 0, 0.4242], ["O", "6c", 0, 0, 0.3501], ["O", "18f", -0.0002, 0.3483, 0.7806]], "relaxed_in": "r²SCAN", "before_relaxation": {"source": "a calculated one from the Open Quantum Materials Database", "space_group": "R-3", "cell": {"a": 5.061, "c": 22.057}, "sites": [["Ba", "3a", 0, 0, 0], ["Mg", "6c", 0, 0, 0.1716], ["V", "6c", 0, 0, 0.4233], ["O", "6c", 0, 0, 0.3469], ["O", "18f", 0.0048, 0.3481, 0.7799]]}}, "notes_on_the_results": {"notes": ["Through its 12 O, Ba shares faces with 2 Mg, edges with 6 Ba and 6 V, and corners with 6 Mg. Through its 6 O, Mg shares a face with 1 Ba, edges with 3 Mg, and corners with 3 Ba and 6 V. Through its 4 O, V shares edges with 3 Ba, and corners with 6 Mg.", "The crystal lies 6 meV per atom above another structure of this formula, a measured one (COD 2002354) in space group I4_1/acd. That structure has a formation energy of −2.963 eV per atom and 12.5 Å³ per atom, and is listed with 52 atoms in its primitive cell. On its own mesh of k-points, that structure's gap is 4.0 eV in r²SCAN.", "No moments survive from a start with parallel spins.", "The band gap is indirect, from a point near k = (0.11, −0.06, 1.39) to a point near k = (0.58, −0.25, 0.55). The least direct gap lies at a point near k = (0.62, −0.29, 0.9). Here k is in the reciprocal axes of the conventional cell."]}, "run_times": {"relaxation_and_ground_state": ["The learned potential PET-OMat, first guess at the structure, which DFT may not use (13 atoms): 7 s on 4 vCPUs (Intel Xeon).", "r²SCAN single point, 2 runs (13 atoms): 8 s (64 k-points, spin-polarised) and 10 s (256 k-points) on 4 vCPUs (AMD EPYC).", "r²SCAN relaxation (13 atoms, 64 k-points, 7 steps): 13 s on 4 vCPUs (AMD EPYC).", "r²SCAN single point with band energies, 3 runs (13 atoms, 64 k-points): from 8 s (bands at 34 k-points) to 13 s (bands at 69 k-points) on 4 vCPUs (AMD EPYC), summing to 30 s.", "Together these used 4.5 vCPU-minutes."]}}